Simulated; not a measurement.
{"reaction": "RuF3 + H2 → RuHF2 + HF", "what": "Exchange of F in ruthenium trifluoride with H2, in the gas", "about": "Each species is calculated as one uncharged molecule in vacuum, in its lowest form found, whatever its form in a real solid, liquid or vapour. Molecules are chosen to fill series, and some have never been made.", "series": ["Exchange of F in MF3 with H2, in the gas", "Exchange of X in RuX3 with H2, in the gas", "Exchange of F in RuF3 with a co-reactant, in the gas"], "method": {"program": "The DFT code, in Gaussian basis sets, with all electrons and scalar relativity (X2C).", "structures": "Shapes, conformers and spins were searched with the learned potential OrbMol-v2. The lowest few of each spin were then relaxed in PBE0-D3(BJ), which also gave the harmonic vibrations. That used x2c-TZVPPall on C and H, and the energies' basis on other atoms.", "energies": "Single points on those structures, each with a search for lower electronic states, in x2c-TZVPPall (quadruple zeta from K on) with added diffuse functions, and with no counterpoise correction. Open shells are unrestricted, and so is a singlet where that lowers it. Each species has the spin that is lowest in ωB97M-V, which is the main method. ωB97M(2) is a double hybrid. Its second-order term can fail badly for a partly filled d shell, above all in the first row.", "CCSD(T)": "On restricted Hartree–Fock orbitals, in x2c-TZVPPall, plus MP2's change on going to x2c-QZVPPall with added diffuse functions. Hf to Hg instead have cc-pwCVTZ-PP and cc-pwCVQZ-PP, with core potentials. The valence is correlated, with any shells just under it, and the rest is frozen. It isn't extrapolated to a complete basis.", "thermal_terms": "An ideal gas at 1 bar, of rigid rotors with PBE0-D3(BJ)'s unscaled harmonic vibrations. The entropy of modes under about 100 cm⁻¹ is damped by Grimme's formula. Only one conformer counts, so entropies and free energies of floppy molecules are rough. All the methods share these terms, and the spin–orbit shift.", "charges_and_bond_orders": "Intrinsic charges and spin populations come from the DFT code's own form of intrinsic atomic orbitals, and bond orders are Wiberg–Mayer indices in similar orbitals.", "spin_orbit_coupling": "Its shift is that of self-consistent two-component PBE0, in a triple-zeta basis with spin–orbit core potentials on heavy atoms. A light degenerate radical has its first-order lowering instead, and a free F, Cl or Br atom has its hydride's shift plus that lowering (an atom's from the DFT code's built-in PBE atom)."}, "check_against_measurements": "This reaction counts as unchecked, as the check had too few cases like it. On 30 measured exchange enthalpies (nearly all the mean, per ligand, of replacing all of a centre's halides, methyls or hydrides with HF or water), ωB97M-V is off by a mean of 5 kJ/mol (11%), and passes the marks that were set beforehand.", "check_of_the_search": "Of 139 random reactions that were searched again, with 2.5 times the effort and other random starts, 0 of 263 species and 2 of 32 saddles came out over 4 kJ/mol lower. The largest fall in a barrier was 41 kJ/mol (13%). The reaction enthalpies moved by a mean of 0.1 kJ/mol (0.04%). That leaves out 1 whose repeat hadn't ended.", "products_less_reactants": {"enthalpy_at_298_K_kJ_per_mol": {"ωB97M-V": -49.4, "PBE0-D3(BJ)": -53.8, "r²SCAN-D4": -33.2, "ωB97M(2)": -46.4, "CCSD(T)": -65.6}, "agreement": "The 5 values agree on its sign. They span 32 kJ/mol, or 66% of ωB97M-V's.", "its_parts_kJ_per_mol": {"ωB97M-V electronic energy": -58.5, "spin–orbit shift": 0.8, "PBE0-D3(BJ) zero-point energy": 10.0, "heating to 298 K": -1.6}, "PBE0-D3(BJ)_entropy_at_298_K_J_per_mol_K": 17, "ωB97M-V_Gibbs_energy_at_1_bar_kJ_per_mol": {"298 K": -54, "500 K": -58, "700 K": -60}, "D3(BJ)_dispersion's_part_of_PBE0's_value_kJ_per_mol": 0.3}, "barrier": {"path": "One step, in the reactant's spin, in which one molecule of the co-reactant binds to the centre, and passes a hydrogen to the leaving ligand's donor atom. No other mechanism was searched, and one may be faster. Oxidative addition followed by reductive elimination, a common path on a centre with d electrons to spare, wasn't searched.", "search": "It's the lowest found in 16 tries with the learned potential OrbMol-v2, refined in PBE0-D3(BJ). It was followed downhill to both sides in PBE0-D3(BJ) too.", "check_against_measurements": "This kind of step is unchecked, as the check had no such case. A check on 9 measured activation energies (of β-hydride elimination from alkyls of B, Al and Ga, and of the decay of SiH4, Si2H6 and GeH4) missed its marks, as only 5 gave a saddle in PBE0. With ωB97M-V added for such saddles, 9 of the same cases give one, and ωB97M-V is off by a mean of 10 kJ/mol (6.3%), and most on Si2H6, whose saddle lies under its products. Its changes between like molecules are 83% off, and too few are clear for a verdict.", "from_the_separate_reactants_to_the_saddle_without_tunnelling": {"enthalpy_at_298_K_kJ_per_mol": {"ωB97M-V": 43.4, "PBE0-D3(BJ)": 31.7, "r²SCAN-D4": 35.2, "ωB97M(2)": 44.3, "CCSD(T)": 41.9}, "agreement": "The 5 values agree on its sign. They span 13 kJ/mol, or 29% of ωB97M-V's.", "its_parts_kJ_per_mol": {"ωB97M-V electronic energy": 41.5, "spin–orbit shift": 0.0, "PBE0-D3(BJ) zero-point energy": 9.3, "heating to 298 K": -7.3}, "PBE0-D3(BJ)_entropy_at_298_K_J_per_mol_K": -117, "ωB97M-V_Gibbs_energy_at_1_bar_kJ_per_mol": {"298 K": 78, "500 K": 103, "700 K": 128}, "D3(BJ)_dispersion's_part_of_PBE0's_value_kJ_per_mol": -3.0}, "saddle_in_PBE0-D3(BJ)": {"imaginary_wavenumber_cm⁻¹": 1057, "breaking": [{"bond": "H–H", "length_Å": 1.058, "order": 0.39}, {"bond": "Ru–F", "length_Å": 2.056, "order": 0.34}], "forming": [{"bond": "F–H", "length_Å": 1.169, "order": 0.37}, {"bond": "Ru–H", "length_Å": 1.76, "order": 0.39}], "moving_hydrogen's_intrinsic_charge_e": 0.32, "centre's_intrinsic_charge_e": 1.44, "atoms_Å": "Ru 0.000 0.000 0.000; F 0.745 0.663 -1.595; F 1.744 0.225 1.066; F -1.720 -0.384 -0.472; H -0.174 -0.524 1.671; H 0.838 -0.216 1.657"}}, "rates": {"method": "Transition-state theory for this one path, with no tunnelling or recrossing, for a free precursor molecule in 100 Pa of the co-reactant. It's capped where the step or its reverse would outrun the collisions of hard spheres 5 Å across. Oxidative addition followed by reductive elimination, a common path on a centre with d electrons to spare, wasn't searched. It's the forward rate alone, in the high-pressure limit, so a small molecule at a reactor's pressure can be far slower, and a surface far faster. The rates aren't checked against measurements, and an error of 10 kJ/mol changes one 8-fold at 300 °C. The methods share their entropies, whose error can be tenfold too, and isn't in the spread.", "200 °C": {"log10_of_the_rate_per_s": {"ωB97M-V": -1.0, "PBE0-D3(BJ)": 0.3, "r²SCAN-D4": -0.1, "ωB97M(2)": -1.1, "CCSD(T)": -0.8}, "spread_across_methods_in_powers_of_ten": 1.4, "in_ωB97M-V": {"set_by": "the saddle", "ΔH_kJ_per_mol": 41, "log10_of_the_prefactor_of_exp(−ΔH/RT)_per_s": 3.5}}, "300 °C": {"log10_of_the_rate_per_s": {"ωB97M-V": -0.1, "PBE0-D3(BJ)": 1.0, "r²SCAN-D4": 0.6, "ωB97M(2)": -0.2, "CCSD(T)": 0.0}, "spread_across_methods_in_powers_of_ten": 1.1, "in_ωB97M-V": {"set_by": "the saddle", "ΔH_kJ_per_mol": 40, "log10_of_the_prefactor_of_exp(−ΔH/RT)_per_s": 3.5}}, "400 °C": {"log10_of_the_rate_per_s": {"ωB97M-V": 0.5, "PBE0-D3(BJ)": 1.4, "r²SCAN-D4": 1.1, "ωB97M(2)": 0.4, "CCSD(T)": 0.6}, "spread_across_methods_in_powers_of_ten": 1.0, "in_ωB97M-V": {"set_by": "the saddle", "ΔH_kJ_per_mol": 39, "log10_of_the_prefactor_of_exp(−ΔH/RT)_per_s": 3.6}}}, "species": [{"species": "RuF3", "name": "ruthenium trifluoride", "formula": "F3Ru", "spin": "quartet", "⟨S²⟩_in_ωB97M-V": 3.758, "spins_tried": ["doublet", "quartet", "sextet"], "electronic_energies_of_other_low_spins_over_this_one_kJ_per_mol": {"doublet": {"ωB97M-V": 34.8, "PBE0-D3(BJ)": 48.3, "r²SCAN-D4": 55.3, "ωB97M(2)": 33.1}}, "starts_relaxed": {"by the learned potential": 54, "by DFT, until clearly higher": 15}, "in_PBE0-D3(BJ)": {"bonds_to_the_centre": [{"ligand": "F", "count": 1, "distances_Å": {"Ru–F": 1.857}, "bond_order": 0.76, "relaxed_force_constant_N_per_m": 408, "ligand's_intrinsic_charge_e": -0.5}, {"ligand": "F", "count": 2, "distances_Å": {"Ru–F": 1.842}, "bond_order": 0.71, "relaxed_force_constant_N_per_m": 435, "ligand's_intrinsic_charge_e": -0.53}], "angles_degrees": {"F–Ru–F": [98, 163]}, "centre's_charge_e": {"intrinsic": 1.57, "Bader": 1.77}, "centre's_intrinsic_spin_population": 2.6, "dipole_moment_D": 2.51, "highest_filled_level_eV": -8.29, "orbital_gap_eV": 3.76, "zero_point_energy_kJ_per_mol": 15.0, "entropy_at_298_K_J_per_mol_K": 321, "strongest_harmonic_infrared_bands_[cm⁻¹,km/mol]": [[144, 18], [194, 13], [645, 77], [678, 16], [700, 289]], "atoms_Å": "Ru 0.000 0.000 0.000; F 0.386 1.091 -1.453; F 1.616 0.137 0.873; F -1.727 -0.450 -0.456"}}, {"species": "H2", "name": "hydrogen", "formula": "H2", "smiles": "[H][H]", "spin": "singlet"}, {"species": "RuHF2", "name": "difluorohydridoruthenium", "formula": "HF2Ru", "spin": "quartet", "⟨S²⟩_in_ωB97M-V": 3.762, "spins_tried": ["doublet", "quartet", "sextet"], "electronic_energies_of_other_low_spins_over_this_one_kJ_per_mol": {"broken-symmetry doublet (a mixture of spins, with ⟨S²⟩ = 1.67 in ωB97M-V)": {"ωB97M-V": 59.1, "PBE0-D3(BJ)": 62.0, "r²SCAN-D4": 55.4, "ωB97M(2)": 62.3}}, "starts_relaxed": {"by the learned potential": 42, "by DFT, until clearly higher": 15}, "in_PBE0-D3(BJ)": {"bonds_to_the_centre": [{"ligand": "H", "count": 1, "distances_Å": {"Ru–H": 1.562}, "bond_order": 0.92, "relaxed_force_constant_N_per_m": 270, "ligand's_intrinsic_charge_e": -0.04}, {"ligand": "F", "count": 2, "distances_Å": {"Ru–F": 1.85}, "bond_order": 0.68, "relaxed_force_constant_N_per_m": 426, "ligand's_intrinsic_charge_e": -0.55}], "angles_degrees": {"F–Ru–F": [169], "F–Ru–H": [95]}, "centre's_charge_e": {"intrinsic": 1.14, "Bader": 1.33}, "centre's_intrinsic_spin_population": 2.72, "dipole_moment_D": 0.56, "highest_filled_level_eV": -8.23, "orbital_gap_eV": 4.41, "zero_point_energy_kJ_per_mol": 26.6, "entropy_at_298_K_J_per_mol_K": 295, "strongest_harmonic_infrared_bands_[cm⁻¹,km/mol]": [[178, 44], [593, 8], [647, 7], [701, 255], [2147, 22]], "atoms_Å": "Ru 0.000 0.000 0.000; H 0.323 0.925 -1.217; F 1.659 0.182 0.800; F -1.730 -0.386 -0.531"}}, {"species": "HF", "name": "hydrogen fluoride", "formula": "HF", "smiles": "F", "spin": "singlet"}], "run_times": ["search over shapes, conformers and spins, with the learned potential OrbMol-v2, 4 runs (2 to 4 atoms): 10 to 33 s each on 4 vCPUs (AMD EPYC).", "PBE0-D3(BJ) relaxations and vibrations, in the DFT code, 4 runs (2 to 4 atoms): 3 to 1,426 s each on 4 vCPUs (AMD EPYC).", "single points in four functionals, with PBE0's charges and bond orders, in the DFT code, 7 runs (2 to 6 atoms): 9 to 138 s each on 4 vCPUs (AMD EPYC).", "PBE0 single points without and with spin–orbit coupling, in the DFT code, 5 runs (2 to 6 atoms): 3 to 39 s each on 4 vCPUs (AMD EPYC).", "CCSD(T) in a triple-zeta basis, and MP2 in a quadruple-zeta one, in the DFT code, 3 runs (4 to 6 atoms): 33 to 229 s each on 8 vCPUs (AMD EPYC).", "CCSD(T) in a triple-zeta basis, and MP2 in a quadruple-zeta one, in the DFT code, 2 runs (2 atoms): 3 s each on 4 vCPUs (AMD EPYC).", "search for the saddle point, with the learned potential OrbMol-v2 (6 atoms): 60 s on 4 vCPUs (AMD EPYC).", "PBE0-D3(BJ) saddle search and vibrations, in the DFT code (6 atoms): 665 s on 4 vCPUs (AMD EPYC)."]}